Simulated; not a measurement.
{"formula": "Ir2CrAl", "space_group": "I4/mmm", "property": "altermagnetism and spin splitting", "method": {"name": "r²SCAN", "program": "dft", "known_error": "Its classing of a given order agreed with a second analysis for all 137 antiferromagnets in our tests, so it is as sure as the calculated order and structure."}, "notes": ["In the calculated order, spins are opposed in half of the Cr–Cr pairs at 4.05 Å and in half at 4.39 Å. The real crystal's pattern can be another.", "The values leave out spin–orbit coupling.", "The remaining notes are on the crystal's structure and ground state.", "r²SCAN puts the magnetic metals Cr, Fe and Co too low in energy beside many of their compounds, so one that has been made can seem unstable, most of all where that element is among its competing phases.", "r²SCAN can give a metal moments that are too large, or that the real one lacks, and can choose the wrong order."], "structure": {"cell": {"a": 4.05, "c": 6.653}, "sites": [["Ir", "4d", 0, 0.5, 0.25], ["Cr", "2a", 0, 0, 0], ["Al", "2b", 0, 0, 0.5]], "relaxed_in": "r²SCAN", "starting_structure": "a calculated one from the Alexandria database"}, "values": {"is_altermagnet": false, "largest_spin_moment_within_a_sphere_μB": 2.47}, "ground_state": {"method": "r²SCAN", "program": "dft", "energy_above_hull_meV_per_atom": 23, "magnetic_order": "antiferromagnetic"}, "notes_on_the_results": {"notes": ["It isn't an altermagnet, since a translation takes one spin's atoms to the other's, which makes the two spins' bands the same at every k-point. None of the orders that were searched is one."]}}